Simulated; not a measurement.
{"formula": "Rb3Ho3PaS8", "space_group": "R-3m", "property": "band gap", "method": {"name": "HSE06, without phonons or spin–orbit coupling", "program": "our DFT code", "known_error": "We have no test on such magnets, and in our tests on four magnetic dioxides of actinides HSE06 missed the measured gap by 0.3 eV on average."}, "notes": ["Whether the gap is direct is judged in the zone of the magnetic cell, which is twice as large as the crystal's primitive cell and folds its bands.", "Real 4f levels can lie within the gap, and absorb light below it.", "Spin–orbit coupling, which is left out, splits a partly filled f shell, and may change this gap markedly.", "The remaining notes are on the crystal's structure and ground state.", "Few compounds of Pa have been made, so a missing competing phase is likelier than usual.", "Ho is calculated as trivalent, with its 4f electrons held in the core, so their moment and levels are left out. Its PAW file is pslibrary's, regenerated with an added f projector that was set by agreement with VASP.", "A partly filled 5f shell has several states in r²SCAN, and a calculation can end in one that is up to 0.1 eV per atom above the lowest, with another gap and another ranking of the magnetic orders.", "r²SCAN puts the filled 5f levels of protactinium too high and the empty ones too low, so the real gap may be much wider than r²SCAN's.", "The ground state's values with spin–orbit coupling are our DFT code's without it, plus the changes that VASP finds in r²SCAN, since our DFT code can't add it with our PAW files that hold 4f electrons in the core.", "r²SCAN+rVV10 can choose the wrong magnetic order, or give one to a crystal that really has none."], "caution": "The crystal's structure or ground state is in some doubt; see the notes after the results.", "structure": {"cell": {"a": 8.012, "c": 23.116}, "sites": [["Rb", "9d", 0.5, 0, 0.5], ["Ho", "9e", 0.5, 0, 0], ["Pa", "3a", 0, 0, 0], ["S", "6c", 0, 0, 0.2699], ["S", "18h", 0.1669, 0.8331, 0.0634]], "relaxed_in": "r²SCAN+rVV10", "starting_structure": "a calculated one from the Alexandria database"}, "values": {"band_gap_eV": 1.85, "gap_type": "direct", "least_direct_gap_eV": 1.85, "band_gap_with_spin_orbit_eV": null}, "ground_state": {"method": "r²SCAN+rVV10", "program": "our DFT code", "energy_above_hull_meV_per_atom": 11, "band_gap_eV": 0.56, "band_gap_with_spin_orbit_eV": 0.48, "magnetic_order_without_4f_moments": "antiferromagnetic", "kind_of_order_is_decided_in_this_method": false}, "notes_on_the_results": {"notes": ["HSE06 with spin–orbit coupling isn't set up here for magnets. The change that the coupling makes in VASP's r²SCAN would leave a gap of 1.77 eV, but what it does to this partly filled shell there needn't hold in HSE06.", "The remaining notes are on the crystal's structure and ground state.", "The ground state's moments on protactinium are the spins alone, without the orbital moments that spin–orbit coupling brings. The real moments on protactinium, and their order, may be quite different, or they may vanish.", "The magnetic order is undecided, since the lowest states are too close to rank with confidence. The spins lie 8.0 Å or more apart and hardly couple, so they would be paramagnetic at all but the lowest temperatures.", "The gap depends on the order: in r²SCAN+rVV10 and on the same k-points, another state, with a net moment of 1.0 μB per formula unit, has a gap that is 0.06 eV narrower.", "The ground state's band edges weren't searched for again with spin–orbit coupling, so its gap with that may be too wide."]}, "run_times": {"this_property": ["Our DFT code, HSE06 single point with band energies, 2 runs (30 atoms, 15 k-points, bands at 5 k-points, spin-polarised): 20 min each on 32 vCPUs (Intel Xeon).", "Our DFT code, PBEsol+U single point, 2 runs (30 atoms, 4 k-points, spin-polarised): 31 s to 4.2 min each on 4 vCPUs (Intel Xeon).", "Our DFT code, PBEsol+U search for the lowest filling of the orbitals (30 atoms, 4 k-points, spin-polarised, light settings): 45 s on 4 vCPUs (Intel Xeon).", "Together these used 21 vCPU-hours."]}}